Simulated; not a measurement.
{"formula": "Bi2O2(SO4)", "space_group": "C2/c", "property": "point defect", "of": {"defect": "F on O's site", "site": ["O", "8f", 0.248, 0.4735, 0.622]}, "method": {"name": "r²SCAN supercell at one k-point, searched from several starting structures in PBEsol, corrected for its size, and set against HSE06's band edges", "program": "VASP 6.6.1, with our DFT code for the band edges and the permittivity, and pydefect 0.10.1 for the correction", "known_error": "Twenty donors' levels were 0.15 eV from measured ones on average, but the seven deeper than 0.1 eV were 0.4 off and the worst 1.4; formation energies were 0.5 eV off for Schottky and Frenkel pairs, nearly all in halides, and a like calculation of neutral oxygen vacancies was 0.8 eV off."}, "notes": ["The remaining notes are on the crystal's structure and ground state.", "With spin–orbit coupling a gap in r²SCAN is usually too narrow, so it needn't be nearer the real one than the gap without."], "caution": "Some of these results are doubtful; see the notes after them.", "structure": {"cell": {"a": 14.227, "b": 4.229, "c": 8.191, "beta": 106.66}, "sites": [["Bi", "8f", 0.1678, -0.0115, 0.0833], ["S", "4e", 0, 0.4499, 0.25], ["O", "8f", 0.0084, 0.246, 0.4006], ["O", "8f", 0.09, 0.3561, 0.7826], ["O", "8f", 0.248, 0.4735, 0.622]], "relaxed_in": "r²SCAN", "starting_structure": "a calculated one from the Open Quantum Materials Database"}, "values": {"host_band_gap_eV": 4.04, "stable_charges": [1, 0, -1], "transition_levels": [{"charges": "+1/0", "above_valence_band_eV": 3.33, "below_conduction_band_eV": 0.7, "kind": "electron localised at the defect"}, {"charges": "0/-1", "above_valence_band_eV": null, "below_conduction_band_eV": null}], "formation_energy_with_fermi_level_at_valence_band_top_eV": {"+1": -2.07, "0": 1.26, "-1": 5.17}, "formation_energy_with_fermi_level_in_mid_gap_eV": -0.06, "growth_for_these_energies": {"favours_the_defect": "most", "chemical_potentials_from_elements_at_0_K_eV": {"F": -3.22, "O": -1.93}, "in_equilibrium_with": ["solid Bi₂O(SO₄)₂", "solid BiF₃ from the Materials Project", "solid Bi₂S₃ from the Materials Project"]}, "unpaired_electrons": {"+1": 0, "0": 1, "-1": 0}, "capture_of_a_carrier": {"charge_before": 0, "captures": "hole", "zero_phonon_line_eV": 3.33, "relaxation_energy_eV": 1.36, "mean_phonon_energy_meV": 42, "huang_rhys_factor": 32.6, "classical_barrier_to_nonradiative_capture_eV": 0.71, "emission_peak_if_radiative_eV": 1.97, "emission_width_at_300_K_eV": 0.69}}, "ground_state": {"method": "r²SCAN", "program": "our DFT code", "energy_above_hull_meV_per_atom": 0, "magnetic_order": "none"}, "notes_on_the_results": {"notes": ["Charges from +1 to −1 were calculated, in a supercell of 90 atoms whose images lie 9.5 Å apart. There, at one mean-value k-point, away from Γ, VASP relaxed eleven defect structures with PBEsol, and then, with r²SCAN, the best at each charge that the defect held. A relaxation stops, often at its first step in the second functional, once it is predicted to gain under 4 meV more in the first or 8 meV in the second, and that gain is counted. One that runs out of steps may have up to 50 meV left. The size correction (after Kumagai and Oba) uses a static permittivity of 23 to 59 by axis. Of three sites it is on the one that is lowest at a charge of +1, by 1.29 and 1.42 eV in PBEsol. Its other charges were started only there, and on another site its levels may differ.", "Aligned by the mean electrostatic potential, HSE06's valence-band top lies 0.52 eV below r²SCAN's, and its conduction-band bottom 0.19 eV above r²SCAN's, whose gap is 3.32 eV with the supercell's settings. These values leave out spin–orbit coupling, which narrows the ground state's gap by 0.65 eV. Unless it is said below, a deep level stays put while those edges move, so its depth changes by that edge's shift.", "At the level (+1/0) the electron is localised on a single Bi (one with 1 F and 4 O neighbours). Its energy is taken from the orbital that it fills, in the distorted cell with that orbital empty, since r²SCAN would spread it out, and moves with the conduction-band bottom from r²SCAN to HSE06. The level (0/−1) isn't settled, since if the localised electron comes out too deep, it comes out too near the conduction band. The crossing (+1/−1) doesn't depend on that, and lies 3.62 eV above the valence-band top.", "At a charge of +1, it has 4 Bi at 2.41 to 2.62 Å and 4 O at 2.74 to 2.94 Å, where O had 4 Bi at 2.24 to 2.52 Å and 4 O at 2.74 to 2.97 Å. At a charge of −1, it has 3 Bi at 2.24 to 2.53 Å and 2 O at 2.57 to 2.61 Å, where O had 4 Bi at 2.24 to 2.52 Å (of which 1 Bi is now 2.92 Å away), and lies 0.9 Å off the site. At a charge of 0 the defect has the localised electron. 70% of its orbital is on one Bi. The Bi's 4 bonds to O, of 2.24 to 2.58 Å, lengthen by between 0.00 and 0.48 Å, and its bond to F, of 2.51 Å, lengthens by 0.38 Å. The Bi moves 0.21 Å relative to those neighbours.", "At a charge of 0 the defect can capture a hole from the valence-band top, which frees 3.33 eV. The atoms then move, by 5.7 amu^½ Å in mass-weighted distance, and give 1.36 eV to phonons, so the emission peaks at 1.97 eV. Of that relaxation, 0.30 eV is the correction for the cell's size, mostly for the ions' polarisation beyond it. The motion and its forces are only those within the cell. By the forces that set off that motion, the phonons' mean energy is 42 meV, and so the Huang–Rhys factor is 33. That makes the band 0.56 eV wide at half its height in the cold, and 0.69 eV at 300 K. The two states' parabolas cross 0.71 eV up, which is the classical barrier to capture without light. Any error in HSE06's gap passes into these energies. Stiff modes rule the phonons' mean energy, so the Huang–Rhys factor is a lower bound. In our tests in GaN, this method's emission peaks were 0.15 to 0.9 eV too low.", "These numbers aren't settled, and are only for information. Counted from the valence-band top, the runs put the level (0/−1) at 3.90 eV.", "F₂ and O₂ are taken as no richer than at 1000 K and 1 bar, and all else is at 0 K. With the Fermi level less than 2.07 eV above the valence-band top its energy is below zero, so it would form until it had pushed the Fermi level back.", "The charge 0 is stable by only 0.28 eV, which is within this method's error, so it may not be stable at all. Only the nearest neighbours are listed, so longer bonds may be left out. In such a compound of Bi, HSE06's gap may be too wide as well as too narrow, and the levels' depths err with it. The edges' error also passes into the formation energies of charged states, and of those with a shallow or localised carrier.", "The remaining notes are on the crystal's structure and ground state.", "Without spin–orbit coupling, a wide gap in r²SCAN of an oxide of Bi is typically within about 10% of the measured edge of absorption."]}, "run_times": {"this_property": ["Our DFT code, r²SCAN single point (18 atoms, 36 k-points): 14 s on 4 vCPUs (Intel Xeon Platinum 8259CL).", "Our DFT code, HSE06 single point with band energies (18 atoms, 25 k-points, bands at 5 k-points): 57 s on 16 vCPUs (AMD EPYC).", "Our DFT code, r²SCAN single point with band energies (18 atoms, 80 k-points, bands at 4 k-points): 14 s on 4 vCPUs (AMD EPYC).", "Our DFT code, r²SCAN DFPT Γ-point phonons, permittivity and Born charges with their ground state (18 atoms, 36 k-points, further k-points of its own for the field's response): 30 s on 16 vCPUs (AMD EPYC).", "Our DFT code, r²SCAN DFPT Γ-point phonons with their ground state (18 atoms, 144 k-points): 60 s on 16 vCPUs (AMD EPYC).", "pydefect, finite-size charge corrections, 18 runs: 2 to 4 s each on 4 vCPUs, summing to 54 s.", "Its runs, timed or not, include those on the perfect crystal, and any on an element, but not those behind its hull of competing phases."]}}